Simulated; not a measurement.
{"formula": "LiCdIn2Cl5", "space_group": "Cmc2_1", "property": "Bader charges", "method": {"name": "r²SCAN+rVV10, with Bader's analysis of the density", "program": "our DFT code", "known_error": "In our tests on over 100 crystals, our DFT code's and VASP's mean charges of an element differed by 0.01 e in the median, and by about 0.3 e at most, in perchlorates, where our DFT code's match a calculation with all the electrons."}, "notes": ["Sites are numbered by element in the order of the structure's list, and are given only where an element's atoms differ by 0.05 e or more.", "A Bader charge is not an oxidation state: in a salt it's usually smaller, and in an alloy it also counts how the atoms share the space.", "Our own script averages the atoms' charges, and gives any maximum of the density on a bond between two like atoms of a non-metal or metalloid to those atoms.", "The remaining notes are on the crystal's structure and ground state.", "The gap of a halide in r²SCAN+rVV10 is typically 25 to 35% too narrow, by our tests."], "values": {"mean_charges_e": {"Li": 0.9, "Cd": 1.21, "In": 0.8, "Cl": -0.74}, "charges_of_unlike_sites_e": {"Cl1": -0.8, "Cl2": -0.72, "Cl3": -0.72, "Cl4": -0.68, "Cl5": -0.8}, "mean_basin_volumes_Å3": {"Li": 3.6, "Cd": 16.1, "In": 28.7, "Cl": 30.7}}, "structure": {"cell": {"a": 3.932, "b": 17.553, "c": 13.373}, "sites": [["Li", "4a", 0, 0.0487, 0], ["Cd", "4a", 0, 0.2957, 0.4217], ["In", "4a", 0, 0.3662, 0.1264], ["In", "4a", 0, 0.3988, 0.7664], ["Cl", "4a", 0, 0.0078, 0.6562], ["Cl", "4a", 0, 0.1474, 0.4399], ["Cl", "4a", 0, 0.1827, 0.0537], ["Cl", "4a", 0, 0.2132, 0.7919], ["Cl", "4a", 0, 0.4496, 0.4038]], "relaxed_in": "r²SCAN+rVV10", "starting_structure": "a calculated one from the Alexandria database"}, "ground_state": {"method": "r²SCAN+rVV10", "program": "our DFT code", "energy_above_hull_meV_per_atom": 32, "magnetic_order": "none"}, "run_times": {"this_property": ["Our DFT code, r²SCAN+rVV10 single point with Bader charges (18 atoms, 120 k-points): 16 s on 16 vCPUs (AMD EPYC)."]}}